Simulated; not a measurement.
{"formula": "MgPd5As2", "space_group": "C2/m", "property": "relaxed structure and formation energy", "method": {"name": "r²SCAN", "program": "dft", "known_error": "On compounds other than oxides and halides in our tests, it missed measured formation enthalpies by 0.06 eV per atom and volumes by 1.6% on average. Its competing phases and elements may have used any of our builds. Put on one zero, their energies agreed within 0.13 meV per atom in nine of ten, but about one magnetic run in fifty ended in another state."}, "notes": ["A learned potential took the relaxation's first steps, and DFT finished it. No distortion of lower symmetry was looked for, except any that an order of spins or orbitals brings, so the crystal may be unstable against one.", "The hull is built from a list of measured and predicted phases of these elements, in the same method. Most of those were relaxed by a learned potential and then loosely by DFT, which in a few left the potential's cell as it was.", "In our tests the cohesive energies of 22 transition metals missed by 0.4 eV per atom on average, and a compound carries its elements' errors in proportion.", "The states at the Fermi level are averaged over about 0.1 eV.", "A label such as Pd1 counts that element's sites, in the structure's order.", "The formation energy is relative to hcp Mg, fcc Pd (ferromagnetic in r²SCAN, unlike the real metal; the moments lower that metal by about 10 meV per Pd atom) and black As (not its usual form).", "Our list of phases has no other structure of this formula, so none was compared."], "values": {"formation_energy_eV_per_atom": -0.397, "energy_above_hull_meV_per_atom": 102, "cohesive_energy_eV_per_atom": 3.89, "band_gap_eV": 0.0, "states_at_fermi_level_per_eV_per_atom": 0.39, "unenhanced_sommerfeld_coefficient_mJ_per_K2_per_mol_of_atoms": 0.91, "density_g_per_cm3": 9.31, "volume_Å3_per_atom": 15.74, "magnetic_order": "none", "dimensions_of_bonding": 3, "is_polar": false, "nearest_neighbours_Å": {"Pd–As": 2.45, "Mg–Pd": 2.64}, "neighbours": {"Mg": "8 Pd (4 at 2.64, 2 at 2.72 and 2 at 2.93 Å) and 4 As at 2.96 Å", "Pd1": "4 As at 2.68 Å and 8 Pd (2 at 2.87, 4 at 2.93 and 2 at 3.39 Å)", "Pd2": "4 As (1 at 2.52, 1 at 2.54 and 2 at 2.87 Å), 1 Mg at 2.72 Å and 8 Pd at 2.87 to 3.15 Å", "Pd3": "2 As at 2.45 and 2.60 Å, 3 Mg (2 at 2.64 and 1 at 2.93 Å) and 7 Pd at 2.72 to 3.39 Å", "As": "8 Pd at 2.45 to 2.87 Å and 2 Mg at 2.96 Å"}, "lowest_mixture_of_other_formulas": [{"formula": "MgPd5As", "space_group": "P4/mmm", "share_of_atoms": 0.681, "formation_energy_eV_per_atom": -0.526, "structure_is_by_analogy": true}, {"formula": "PdAs2", "space_group": "Pa-3", "share_of_atoms": 0.208, "formation_energy_eV_per_atom": -0.345, "structure_is_from": "the Materials Project"}, {"formula": "Mg2Pd5As", "space_group": "Pbam", "share_of_atoms": 0.111, "formation_energy_eV_per_atom": -0.615, "structure_is_from": "Alexandria"}], "energy_above_that_mixture_meV_per_atom": 102}, "structure": {"cell": {"a": 8.732, "b": 4.32, "c": 7.113, "beta": 110.17}, "sites": [["Mg", "2a", 0, 0, 0], ["Pd", "2c", 0, 0, 0.5], ["Pd", "4i", 0.2634, 0, 0.3452], ["Pd", "4i", 0.3161, 0, 0.9409], ["As", "4i", 0.4635, 0, 0.7032]], "relaxed_in": "r²SCAN", "before_relaxation": {"source": "a calculated one from the Alexandria database", "space_group": "C2/m", "cell": {"a": 8.821, "b": 4.365, "c": 7.147, "beta": 110.24}, "sites": [["Mg", "2a", 0, 0, 0], ["Pd", "2c", 0, 0, 0.5], ["Pd", "4i", 0.2617, 0, 0.346], ["Pd", "4i", 0.3139, 0, 0.9379], ["As", "4i", 0.4646, 0, 0.7022]]}}, "notes_on_the_results": {"notes": ["Through its 4 As, Mg shares edges with 2 Mg and 8 Pd, and corners with 16 Pd. Through its 4 As, Pd1 shares edges with 2 Mg and 8 Pd, and corners with 4 Mg and 12 Pd (Pd–As–Pd 110 to 138°). Through its 4 As, Pd2 shares edges with 1 Mg and 6 Pd, and corners with 6 Mg and 16 Pd (Pd–As–Pd 65 to 176°). Through its 2 As, Pd3 shares edges with 2 Mg and 1 Pd, and corners with 12 Pd (Pd–As–Pd 65 to 176°).", "No lower state came from starting with parallel spins."]}, "run_times": {"relaxation_and_ground_state": ["The learned potential PET-MAD, first guess at the structure, which DFT may not use (8 atoms): 7 s on 4 vCPUs (AMD EPYC).", "r²SCAN single point, 4 runs (8 atoms): from 10 s (72 k-points, spin-polarised) to 21 s (288 k-points, spin-polarised, light settings) on 4 vCPUs (Intel Xeon), summing to 61 s.", "r²SCAN single point (8 atoms, 720 k-points): 16 s on 16 vCPUs (Intel Xeon).", "r²SCAN relaxation (8 atoms, 384 k-points, 5 steps): 11 s on 16 vCPUs (Intel Xeon).", "r²SCAN single point with band energies (8 atoms, 405 k-points, bands at 530 k-points): 15 s on 16 vCPUs (Intel Xeon).", "Together these used 16 vCPU-minutes."]}}